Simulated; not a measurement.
{"formula": "KTl2MnCl6", "space_group": "P-1", "property": "refractive index and optical absorption", "method": {"name": "r²SCAN+U+rVV10 by independent particles, moved to HSE06's gap, without excitons, local fields, phonons or spin–orbit coupling", "program": "dft", "known_error": "We have no test on magnets, and in our tests on 54 other crystals with direct gaps over 1.2 eV, it missed the refractive index measured below the gap by 3% on average."}, "notes": ["The onsets share the error of HSE06's gap. In our tests on 44 magnetic insulators of 3d metals, HSE06 missed the measured gap, mostly an edge of absorption, by 0.7 eV on average, and was usually too wide.", "Coordinates of k are in the reciprocal axes of the conventional cell.", "The remaining notes are on the crystal's structure and ground state.", "In our tests on five chlorides and bromides, the gap in r²SCAN with a U was up to 1.5 eV too narrow.", "r²SCAN+U+rVV10 can choose the wrong magnetic order, or give one to a crystal that really has none."], "caution": "Some of these results are doubtful; see the notes after them.", "values": {"refractive_index_at_long_wavelengths": 1.94, "electronic_permittivity": 3.76, "refractive_index_at_589_nm": 2.08, "refractive_index_at_589_nm_by_polarisation": {"at 33° from b": 1.78, "at 7° from c": 2.13, "at 19° from a": 2.3}, "birefringence_at_long_wavelengths": 0.154, "birefringence_at_589_nm": 0.524, "abbe_number": null, "onset_of_direct_absorption_at_1_per_μm_eV": 1.91, "onset_above_band_gap_eV": 0.11, "onset_of_direct_absorption_at_10_per_μm_eV": 4.59, "direct_absorption_at_589_nm_per_μm": 3.1, "efficiency_of_an_ideal_solar_cell_0.5_μm_thick_by_direct_absorption_percent": 21.5}, "structure": {"cell": {"a": 7.667, "b": 7.302, "c": 6.728, "alpha": 118.85, "beta": 87.92, "gamma": 118.16}, "sites": [["K", "1a", 0, 0, 0], ["Tl", "2i", 0.284, 0.501, 0.7595], ["Mn", "1f", 0.5, 0, 0.5], ["Cl", "2i", 0.207, 0.9384, 0.3214], ["Cl", "2i", 0.3338, 0.5282, 0.2913], ["Cl", "2i", 0.3592, 0.0028, 0.8069]], "relaxed_in": "r²SCAN+U+rVV10 (U = 1.7 eV on Mn)", "starting_structure": "a calculated one from the Alexandria database"}, "ground_state": {"method": "r²SCAN+U+rVV10", "program": "dft", "energy_above_hull_meV_per_atom": 80, "magnetic_order": "ferromagnetic", "kind_of_order_is_decided_in_this_method": false}, "notes_on_the_results": {"notes": ["Every transition is moved up by 0.96 eV, which makes the least direct gap 1.88 eV, as in HSE06. The band gap in HSE06 is 1.79 eV, and without a phonon or the flip of a spin nothing is absorbed between the two.", "The transition across r²SCAN+U+rVV10's least direct gap, at a point near k = (0.53, −0.28, 0.49), is weak: its Kane energy 2|p|²/m is 0.03 eV, as a mean over polarisations. The first transition at that point whose mean Kane energy is 1 eV or more lies 2.75 eV higher.", "Some polarisation reaches 1 per μm at 1.88 eV, and each has done so by 2.57 eV. But they don't all reach it at once until 3.78 eV.", "Up to 9 eV, the mean ε₂, smoothed by 0.1 eV, has peaks of 0.71 at 2.2 eV, 1.0 at 2.9 eV, 3.0 at 4.8 eV and 5.6 at 7.5 eV.", "Light of 589 nm lies above the direct gap, so the index there is the real part of a complex one, which we haven't tested and which can change fast with the wavelength. The mean index doesn't rise from 656 nm to 486, where it is 2.14 and 2.00, so it has no Abbe number.", "Sunlight (AM1.5G) offers 19.8 mA/cm² above the band gap of 1.79 eV, of which a film 500 nm thick on a mirror, with no reflection at its front, absorbs 15.7 by direct transitions. With only the radiative loss of a perfect absorber with that gap, a film's efficiency would be 21.5%. That is as uncertain as the absorption near the edge.", "The shift exceeds the gap that it corrects, so the strength of the absorption near the edge is uncertain. Where that absorption is strong, the index is uncertain too, even at long wavelengths. In a magnet one shift for all transitions is crude, and those within an ion's own shell, which colour many such crystals, are missing. If p, d or f levels of Tl form a band edge, spin–orbit coupling mixes them, which can brighten a weak or forbidden transition, though not one that parity forbids, and can shrink the spread between polarisations.", "The remaining notes are on the crystal's structure and ground state.", "The magnetic order is undecided, since the lowest states are too close to rank with confidence.", "The gap depends on the order: in r²SCAN+U+rVV10 and on the same k-points, another state, with opposed spins and no net moment, has a gap that is 0.08 eV wider."]}, "run_times": {"this_property": ["HSE06 single point with band energies (10 atoms, 3×3×3 k-mesh, bands at 8 k-points, spin-polarised): 45 s on 16 vCPUs (Intel Xeon).", "r²SCAN+U+rVV10 single point with independent-particle optics (10 atoms, 144 k-points, 72-point k-mesh for the optics, 104 bands, k·p interpolation between the k-points, spin-polarised): 2.1 min on 16 vCPUs (Intel Xeon).", "r²SCAN+U+rVV10 single point with independent-particle optics (10 atoms, 144 k-points, 1 k-point for the optics, 21 empty bands, spin-polarised): 58 s on 16 vCPUs (Intel Xeon).", "Together these used 61 vCPU-minutes."]}}